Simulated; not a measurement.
{"formula": "Y2TeO6", "space_group": "P2_1/c", "property": "electric field gradients and quadrupole couplings", "method": {"name": "r²SCAN", "program": "dft", "known_error": "In our tests on 74 crystals, 83 quadrupole couplings of various elements lay typically 10% from the measured ones, and within 25% four times in five, though small ones can be far off."}, "notes": ["The gradients are for atoms at rest. Vzz is the tensor's principal value of largest size. A coupling is the size of eQVzz/h, for the isotope's tabulated quadrupole moment Q (Stone, IAEA, INDC(NDS)-0833, 2021). A site's number counts its element's sites in the structure's order.", "Spin–orbit coupling is left out, which can move the gradients at and beside Te. In our tests it moved some heavy elements' by next to nothing, and Bi's in Bi₂Se₃ by over half.", "The remaining notes are on the crystal's structure and ground state.", "The gap in r²SCAN is typically 20 to 30% too narrow, by our tests."], "values": {"sites": {"Y": {"Vzz_1e21_V_per_m2": 9.88, "asymmetry": 0.57}, "Te": {"Vzz_1e21_V_per_m2": 6.84, "asymmetry": 0.25}, "O1": {"Vzz_1e21_V_per_m2": 9.83, "asymmetry": 0.37, "Vzz_axis": "towards a neighbouring Te", "isotope": "17O", "quadrupole_coupling_size_MHz": 6.08, "highest_NQR_line_MHz": 1.78}, "O2": {"Vzz_1e21_V_per_m2": 10.0, "asymmetry": 0.34, "Vzz_axis": "towards a neighbouring Te", "isotope": "17O", "quadrupole_coupling_size_MHz": 6.19, "highest_NQR_line_MHz": 1.82}, "O3": {"Vzz_1e21_V_per_m2": 8.84, "asymmetry": 0.4, "Vzz_axis": "towards a neighbouring Te", "isotope": "17O", "quadrupole_coupling_size_MHz": 5.47, "highest_NQR_line_MHz": 1.59}}}, "structure": {"cell": {"a": 5.454, "b": 5.719, "c": 9.255, "beta": 119.73}, "sites": [["Y", "4e", 0.3061, 0.0703, 0.7651], ["Te", "2a", 0, 0, 0], ["O", "4e", 0.0414, 0.1002, 0.2071], ["O", "4e", 0.2566, 0.7402, 0.1083], ["O", "4e", 0.3293, 0.1784, 0.0471]], "relaxed_in": "r²SCAN", "starting_structure": "a calculated one from the Alexandria database"}, "ground_state": {"method": "r²SCAN", "program": "dft", "energy_above_hull_meV_per_atom": 67, "magnetic_order": "none"}, "notes_on_the_results": {"notes": ["By Löwdin's projections, O1's p orbital along the axis of Vzz holds 1.51 electrons, and the two across it 1.77 each on average; O2's p orbital along the axis of Vzz holds 1.52 electrons, and the two across it 1.78 each on average; O3's p orbital along the axis of Vzz holds 1.52 electrons, and the two across it 1.76 each on average. These counts move charge from anions to cations, so they compare only between sites with like neighbours, and to about 0.03 electron. In our tests such counts followed large changes of a gradient, but not always those of about 10%.", "The remaining notes are on the crystal's structure and ground state.", "The crystal lies 67 meV per atom above another structure of this formula, a measured one (COD 2213598) in space group P2_12_12_1."]}, "run_times": {"this_property": ["r²SCAN single point with electric field gradients (18 atoms, 168 k-points): 6 s on 16 vCPUs (AMD EPYC).", "r²SCAN single point (18 atoms, 168 k-points): 13 s on 16 vCPUs (Intel Xeon).", "Together these used 5.1 vCPU-minutes."]}}